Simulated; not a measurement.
{"formula": "AlOCl", "space_group": "Pmmn", "property": "relaxed structure and ground state", "method": {"name": "SCAN", "program": "VASP 6.6.1", "in_general": "The crystal is relaxed with density functional theory in VASP, a plane-wave PAW code, using SCAN, a meta-GGA functional, with spin. DFT starts from a learned potential's guess (PET-MAD or PET-OMat) where that lies near the starting structure, and from the starting structure too where the guess goes far. A few collinear magnetic orders are tried wherever a moment survives, and the relaxation keeps the starting symmetry unless such an order lowers it. All this is at 0 K, for perfectly ordered crystals, without zero-point energy, spin–orbit coupling, a Hubbard U or long-range dispersion forces. VASP gives the energies, forces and stresses, and our own optimiser moves the atoms and the cell, with the stress corrected for the finite cutoff."}, "structure": {"origin_choice": 2, "cell": {"a": 3.14, "b": 3.614, "c": 7.98}, "sites": [["Al", "2a", 0.25, 0.25, 0.1027], ["O", "2b", 0.25, 0.75, 0.048], ["Cl", "2b", 0.25, 0.75, 0.6878]], "relaxed_in": "SCAN", "starting_structure": "a calculated one from the Materials Project", "before_relaxation": {"space_group": "Pmmn", "origin_choice": 2, "cell": {"a": 3.141, "b": 3.619, "c": 7.926}, "sites": [["Al", "2a", 0.25, 0.25, 0.1036], ["O", "2b", 0.25, 0.75, 0.0486], ["Cl", "2b", 0.25, 0.75, 0.6856]]}}, "values": {"volume_Å3_per_atom": 15.09, "density_g_per_cm3": 2.88, "formation_energy_eV_per_atom": -2.674, "band_gap_eV": 6.67, "least_direct_gap_eV": 6.94, "magnetic_order": "none"}, "notes_on_the_results": {"notes": ["Relaxed AlOCl: space group Pmmn, 6 atoms in the primitive cell, 15.09 Å³ per atom, 2.88 g/cm³", "Neighbours: Al has 4 O (2 at 1.86 and 2 at 1.98 Å) and 2 Cl at 2.29 Å [AlO₄Cl₂ octahedron, angles 82 to 105°]. O has 4 Al (2 at 1.86 and 2 at 1.98 Å). Cl has 2 Al at 2.29 Å (86° apart). The shortest Al–Al distance is 2.90 Å.", "The strongest bonds, judged by their lengths, form layers, and the shortest contact between those is Cl–Cl at 3.84 Å.", "Formation energy: −2.674 eV per atom, from fcc Al (space group Fm-3m), O₂ molecules and Cl₂ molecules.", "Magnetism: no moments survive from a start with parallel spins.", "Band gap (SCAN): 6.67 eV, indirect, from a point near k = (0.43, 0, 0.5) to Γ. The least direct gap is 6.94 eV, at Γ. Here k is in the reciprocal axes of the conventional cell."]}, "run_times": {"this_calculation": ["VASP, SCAN single point (6 atoms, 60 k-points, spin-polarised, light settings): 59 s on 4 vCPUs (AMD EPYC).", "The learned potential PET-OMat, finite-difference Hessian to precondition DFT's relaxation, 2 runs (6 atoms): 7 to 8 s each on 4 vCPUs.", "VASP, SCAN relaxation, 2 runs (6 atoms): 2.4 min (60 k-points, 4 steps) and 3.2 min (240 k-points, 3 steps) on 4 vCPUs (AMD EPYC).", "VASP, SCAN single point with band energies (6 atoms, 100 k-points, bands at 146 k-points): 3.5 min on 4 vCPUs (AMD EPYC).", "Together these used 41 vCPU-minutes."]}}